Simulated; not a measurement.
{"formula": "BaSrAs2", "space_group": "P-62m", "property": "dielectric response", "method": {"name": "r²SCAN perturbation theory for the field, and r²SCAN+rVV10 finite displacements for the vibrations, at 0 K", "program": "dft", "known_error": "In our tests against measurements, in r²SCAN, electronic permittivities of main-group and closed-shell compounds were typically 4% too high (65 crystals), and static ones under 20 were 4% off (85, mostly measured at room temperature)."}, "notes": ["In our tests on crystals that have gaps under 1.5 eV and no Pb or Bi, the electronic permittivity was up to 40% off.", "The indices and the reflectance, at normal incidence, hold well below the gap and above the vibrations, and the polarisability is by Clausius and Mossotti's relation. A single permittivity is a mean over directions, and the single index and the reflectance follow from the mean electronic permittivity. The principal indices are listed lowest first, and the birefringence is their spread.", "Tensors have x along a and y in the plane of a and b, and a Born tensor is that of the atom at its site's listed position, with a row for each direction of the field. An element's sites are numbered in the structure's order.", "The listed frequencies are harmonic, at Γ and transverse, with each degenerate set given once. Stability away from Γ wasn't calculated.", "The static permittivity is for a cell that keeps its shape, so it leaves out any part from a piezoelectric strain."], "caution": "Some of these results are doubtful; see the notes after them.", "values": {"static_permittivity": 12.0, "electronic_permittivity": 7.22, "ionic_permittivity": 4.76, "refractive_index": 2.69, "principal_refractive_indices": [2.5, 2.5, 3.028], "birefringence": 0.528, "reflectance_below_the_gap": 0.209, "electronic_polarisability_Å3_per_formula_unit": 21.4, "static_permittivity_tensor": [[9.94, 0, 0], [0, 9.94, 0], [0, 0, 16.1]], "electronic_permittivity_tensor": [[6.25, 0, 0], [0, 6.25, 0], [0, 0, 9.17]], "born_charges_e": [{"site": "Ba", "mean": 2.33, "tensor": [[2.14, 0, 0], [0, 2.19, 0], [0, 0, 2.68]]}, {"site": "Sr", "mean": 2.02, "tensor": [[2.09, 0, 0], [0, 2.05, 0], [0, 0, 1.93]]}, {"site": "As1", "mean": -2.14, "tensor": [[-2.1, 0, 0], [0, -2.1, 0], [0, 0, -2.23]]}, {"site": "As2", "mean": -2.2, "tensor": [[-2.12, -0.02, 0], [0.02, -2.12, 0], [0, 0, -2.34]]}], "infrared_active_frequencies_cm-1": [87, 88, 98, 101, 112, 133, 137, 143, 152], "permittivity_that_each_adds": [0.05, 0.02, 0.06, 0.13, 2.13, 0.15, 0.09, 1.09, 1.03], "other_optical_frequencies_cm-1": [77, 87, 87, 89, 93, 103, 117, 124, 134, 134, 213, 232, 234], "highest_polar_longitudinal_frequency_cm-1": 183}, "structure": {"cell": {"a": 8.446, "c": 6.439}, "sites": [["Ba", "3f", 0.3595, 0, 0], ["Sr", "3g", 0.6901, 0, 0.5], ["As", "2e", 0, 0, 0.1976], ["As", "4h", "1/3", "2/3", 0.3052]], "relaxed_in": "r²SCAN+rVV10", "starting_structure": "a calculated one from the Open Quantum Materials Database"}, "ground_state": {"method": "r²SCAN+rVV10", "program": "dft", "energy_above_hull_meV_per_atom": 3, "magnetic_order": "none"}, "notes_on_the_results": {"notes": ["The least direct gap is only 0.87 eV in r²SCAN+rVV10, whose gaps are usually too narrow, so the electronic permittivity and the figures that grow with it may be too large. In our tests r²SCAN's ε∞ was 7% above measurement in GaAs, but 29% in Cu₂O, whose band edge has d states.", "Of the 4.76 that the ions add to the mean permittivity, 2.13 comes from the vibration at 112 cm⁻¹ (kinetic energy 57% As and 40% Ba), 1.09 from that at 143 cm⁻¹ (60% As and 35% Sr) and 1.03 from that at 152 cm⁻¹ (50% Sr and 49% As). The lowest vibration that adds 0.1 or more is at 101 cm⁻¹ (39% As, 39% Sr and 21% Ba), and adds 0.13. The polar vibrations' mean frequency, weighted by what each adds and taken over inverse squares, is 125 cm⁻¹.", "The lowest optical vibration's kinetic energy is 79% Ba and 21% As, and the highest one's 99% As.", "The remaining notes are on the crystal's structure and ground state.", "At its size, the gap in r²SCAN+rVV10 is typically 20 to 40% too narrow, by our tests, and can be under half the real one."]}, "run_times": {"this_property": ["r²SCAN+rVV10 finite-difference Γ-point phonons with their ground state (12 atoms, 80 k-points): 79 s on 16 vCPUs (Intel Xeon).", "r²SCAN DFPT permittivity and Born charges with their ground state (12 atoms, 80 k-points, 252-point k-mesh for the density and further k-points of its own for the field's response): 90 s on 16 vCPUs (AMD EPYC).", "Together these used 45 vCPU-minutes."]}}